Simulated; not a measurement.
{"formula": "Sr2Cu3SnGe4", "space_group": "P-4m2", "property": "Mössbauer parameters", "of": {"nucleus": "119Sn"}, "method": {"name": "r²SCAN", "program": "dft", "known_error": "In our tests its isomer shifts missed 27 measured ones by 0.12 mm/s on average, and its splittings were typically a quarter off, and too large for tin(II)."}, "notes": ["The parameters are for atoms at rest. Velocities are for the γ ray of 23.87 keV. The splitting has the sign of eQVzz, for the excited level's tabulated quadrupole moment Q of −132 mb (Stone, IAEA, INDC(NDS)-0833, 2021).", "The isomer shift is against CaSnO₃ or SnO₂, from the density at the nucleus by a straight line that is fitted to the measured shifts of 27 sites. How well it ranks similar crystals hasn't been tested.", "Spin–orbit coupling is left out, which can move the gradients at and beside Sn. In our tests it moved some heavy elements' by next to nothing, and Bi's in Bi₂Se₃ by over half."], "values": {"sites": {"Sn": {"isomer_shift_mm_per_s": 1.86, "quadrupole_splitting_mm_per_s": 0.71, "Vzz_1e21_V_per_m2": -8.52, "asymmetry": 0, "Vzz_axis": "along c"}}}, "structure": {"cell": {"a": 4.296, "c": 10.8}, "sites": [["Sr", "2g", 0, 0.5, 0.2646], ["Cu", "1a", 0, 0, 0], ["Cu", "2g", 0, 0.5, 0.6206], ["Sn", "1b", 0.5, 0.5, 0], ["Ge", "1c", 0.5, 0.5, 0.5], ["Ge", "1d", 0, 0, 0.5], ["Ge", "2g", 0, 0.5, 0.8473]], "relaxed_in": "r²SCAN", "starting_structure": "a calculated one from the Alexandria database"}, "ground_state": {"method": "r²SCAN", "program": "dft", "energy_above_hull_meV_per_atom": 67, "magnetic_order": "none"}, "notes_on_the_results": {"notes": ["By Löwdin's projections, Sn's valence shell holds 1.26 s and 2.57 p electrons, of which the p orbital along the axis of Vzz holds 0.87 electrons, and the two across it 0.85 each on average. These counts move charge from anions to cations, so they compare only between sites with like neighbours, and to about 0.03 electron. In our tests an imbalance of under 0.2 electron followed the gradient poorly. In a few test crystals an s electron was worth about +3.6 mm/s of shift, and a p electron −0.4."]}, "run_times": {"this_property": ["r²SCAN single point with electric field gradients, 2 runs (10 atoms): 16 s (968 k-points) and 29 s (1,960 k-points) on 16 vCPUs (AMD EPYC).", "r²SCAN single point (10 atoms, 432 k-points): 53 s on 4 vCPUs (AMD EPYC).", "Together these used 16 vCPU-minutes."]}}